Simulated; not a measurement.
{"formula": "Sr3Y(BO3)3", "space_group": "R-3", "property": "surface energy and band edges", "of": {"face": "(3 1 -4 2)", "termination": "O, with O at 0.09 Å, O at 0.79 Å and BO at 1.07 Å beneath it as cut"}, "method": {"name": "r²SCAN on a slab", "program": "dft"}, "notes": ["The cut isn't flat, but goes round some atoms.", "The cut breaks 21.8 Sr–O (2.47 to 3.14 Å) and 3.6 Y–O (2.22 to 2.29 Å) bonds per nm², for the two new faces together.", "The slab is bare and stoichiometric. A learned potential (PET-OMat) chose its cut and starting positions, from which r²SCAN relaxed it, with its middle held.", "The remaining notes are on the crystal's structure and ground state.", "The gap in r²SCAN is typically 20 to 30% too narrow, by our tests."], "caution": "Some of these results are doubtful; see the notes after them.", "values": {"surface_energy_J_per_m2": null, "ionisation_energy_eV": null, "electron_affinity_eV": null}, "structure": {"cell": {"a": 12.372, "c": 9.382}, "sites": [["Sr", "18f", 0.0418, 0.4647, 0.3132], ["Y", "3a", 0, 0, 0], ["Y", "3b", 0, 0, 0.5], ["B", "18f", 0.0561, 0.2013, 0.2378], ["O", "18f", 0.0068, 0.7408, 0.8072], ["O", "18f", 0.0465, 0.8797, 0.1443], ["O", "18f", 0.0584, 0.1763, 0.3816]], "relaxed_in": "r²SCAN", "starting_structure": "a calculated one from the Materials Project", "slab": {"atoms": 160, "thickness_A": 12.6, "surface_cell": {"a": 7.8, "b": 21.18, "gamma": 89.3}}}, "ground_state": {"method": "r²SCAN", "program": "dft", "energy_above_hull_meV_per_atom": 7, "magnetic_order": "none"}, "notes_on_the_results": {"notes": ["More than 3.5 Å below the face, neighbouring atoms move 0.6 Å against each other as the slab relaxes, so it may no longer be a piece of this crystal. So its figures are unreliable, and none is given as a value."], "on_the_method": {"known_error": "None applies, since it gives no value."}}, "run_times": {"this_property": ["The learned potential PET-OMat, first guess at the structure, which DFT may not use (32 atoms): 18 s on 4 vCPUs (AMD EPYC).", "The learned potential PET-OMat, screening and relaxations of candidate slabs, 6 runs: from 8 s (at most 128 atoms) to 15 min (at most 128 atoms, 12 faces) on 16 vCPUs (Intel Xeon), summing to 33 min.", "r²SCAN relaxation in a fixed cell, 5 runs (cell with vacuum): from 39 s (64 atoms, 6 k-points, 7 steps) to 4.7 min (160 atoms, 3 k-points, 22 steps) on 16 vCPUs (AMD EPYC), summing to 13 min.", "r²SCAN single point, 13 runs: from 20 s (64 atoms, 24 k-points) to 13 min (160 atoms, 36 k-points, cell with vacuum) on 16 vCPUs (AMD EPYC), summing to 33 min.", "r²SCAN single point, 4 runs (32 atoms): from 17 s (54 k-points) to 28 s (36 k-points) on 4 vCPUs (AMD EPYC), summing to 91 s.", "r²SCAN single point with band energies (224 atoms, 3 k-points, bands at 11 k-points, cell with vacuum): 6.8 min on 16 vCPUs (AMD EPYC).", "r²SCAN single point with band energies (32 atoms, 3×3×3 k-mesh, bands at 1 k-point): 10 s on 4 vCPUs (AMD EPYC).", "HSE06 single point with band energies (32 atoms, 3×3×3 k-mesh, bands at 1 k-point): 31 s on 16 vCPUs (AMD EPYC).", "HSE06 single point (160 atoms, 2 k-points, cell with vacuum): 6.7 h on 32 vCPUs (Intel Xeon).", "Together these used 238 vCPU-hours.", "These runs were for 6 cuts of its faces together."]}}